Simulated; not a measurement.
{"formula": "Cs3Fe2Cl9", "space_group": "P-3m1", "property": "electric field gradients and quadrupole couplings", "method": {"name": "r²SCAN+U+rVV10 (U = 2.5 eV on Fe)", "program": "dft", "known_error": "In our tests on 74 crystals, none a known magnet or with a U, 83 quadrupole couplings lay typically 10% from the measured ones, but small ones can be far off, and in four salts with nearly degenerate d orbitals Fe's Mössbauer splittings were mostly 1.6 to 3 times too large."}, "notes": ["The gradients are for atoms at rest. Vzz is the tensor's principal value of largest size. A coupling is the size of eQVzz/h, for the isotope's tabulated quadrupole moment Q (Stone, IAEA, INDC(NDS)-0833, 2021). A site's number counts its element's sites in the structure's order.", "The gradients are those of the magnetic state, whose order, uneven filling of the orbitals or slight distortion can give a site a gradient or an asymmetry that the structure's symmetry forbids. Where it makes a site's atoms differ, the largest is given. An NQR line leaves out the hyperfine field of that order, which would split it.", "The remaining notes are on the crystal's structure and ground state.", "A real form can lie above another if it is made at high pressure or temperature. DFT can also misrank two forms, as r²SCAN puts rutile above anatase, and hcp Co above bcc.", "In our tests on five chlorides and bromides, the gap in r²SCAN with a U was up to 1.5 eV too narrow.", "r²SCAN+U+rVV10 can choose the wrong magnetic order, or give one to a crystal that really has none."], "structure": {"cell": {"a": 7.1, "c": 8.819}, "sites": [["Cs", "1a", 0, 0, 0], ["Cs", "2d", "1/3", "2/3", 0.3394], ["Fe", "2d", "1/3", "2/3", 0.8194], ["Cl", "3e", 0.5, 0, 0], ["Cl", "6i", 0.1747, 0.8253, 0.684]], "relaxed_in": "r²SCAN+U+rVV10 (U = 2.5 eV on Fe)", "starting_structure": "a calculated one from the Materials Project"}, "values": {"sites": {"Cs1": {"Vzz_1e21_V_per_m2": -1.1, "asymmetry": 0.0, "isotope": "133Cs", "quadrupole_coupling_size_MHz": 0.091, "highest_NQR_line_MHz": 0.02}, "Cs2": {"Vzz_1e21_V_per_m2": 1.45, "asymmetry": 0.0, "isotope": "133Cs", "quadrupole_coupling_size_MHz": 0.12, "highest_NQR_line_MHz": 0.026}, "Fe": {"Vzz_1e21_V_per_m2": 2.75, "asymmetry": 0.0}, "Cl1": {"Vzz_1e21_V_per_m2": 15.5, "asymmetry": 0.02, "Vzz_axis": "towards a neighbouring Fe", "isotope": "35Cl", "quadrupole_coupling_size_MHz": 30.6, "highest_NQR_line_MHz": 15.3}, "Cl2": {"Vzz_1e21_V_per_m2": 11.7, "asymmetry": 0.02, "Vzz_axis": "towards a neighbouring Fe", "isotope": "35Cl", "quadrupole_coupling_size_MHz": 23.1, "highest_NQR_line_MHz": 11.5}}}, "ground_state": {"method": "r²SCAN+U+rVV10", "program": "dft", "energy_above_hull_meV_per_atom": 29, "magnetic_order": "antiferromagnetic"}, "notes_on_the_results": {"notes": ["By Löwdin's projections, Cl1's p orbital along the axis of Vzz holds 1.75 electrons, and the two across it 1.89 each on average; Cl2's p orbital along the axis of Vzz holds 1.72 electrons, and the two across it 1.86 each on average. These counts move charge from anions to cations, so they compare only between sites with like neighbours, and to about 0.03 electron. In our tests an imbalance of under 0.2 electron followed the gradient poorly.", "The remaining notes are on the crystal's structure and ground state.", "The crystal lies 29 meV per atom above another structure of this formula, a measured one (COD 4031468) in space group P6_3/mmc."]}, "run_times": {"this_property": ["r²SCAN+U+rVV10 single point with electric field gradients (14 atoms, 135 k-points, spin-polarised): 33 s on 16 vCPUs (AMD EPYC).", "r²SCAN+U+rVV10 single point (14 atoms, 135 k-points, spin-polarised): 37 s on 16 vCPUs (AMD EPYC).", "Together these used 19 vCPU-minutes."]}}